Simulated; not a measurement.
{"formula": "SrAu5Ga2", "space_group": "Immm", "property": "Mössbauer parameters", "of": {"nucleus": "197Au"}, "method": {"name": "r²SCAN", "program": "dft", "known_error": "Those of linear gold(I) were 11 to 38% too small, and those of square-planar gold(III) up to 1.9 mm/s off, most of all where the measured one is near zero."}, "notes": ["Spin–orbit coupling is left out, which can move the gradients at and beside Au. In our tests it moved some heavy elements' by next to nothing, and Bi's in Bi₂Se₃ by over half.", "The line was fitted to shifts from −1.47 to +2.45 mm/s, so one outside that range may be further off."], "values": {"sites": {"Au1": {"isomer_shift_mm_per_s": null, "quadrupole_splitting_mm_per_s": 1.84, "Vzz_1e21_V_per_m2": 15.8, "asymmetry": 0.78, "Vzz_axis": "along b"}, "Au2": {"isomer_shift_mm_per_s": null, "quadrupole_splitting_mm_per_s": -1.5, "Vzz_1e21_V_per_m2": -14.1, "asymmetry": 0.03, "Vzz_axis": "at 14° to its shortest bond (to Ga)"}}}, "structure": {"cell": {"a": 4.271, "b": 7.162, "c": 10.666}, "sites": [["Sr", "2a", 0, 0, 0], ["Au", "2d", 0.5, 0, 0.5], ["Au", "8l", 0, 0.1991, 0.3616], ["Ga", "4j", 0.5, 0, 0.257]], "relaxed_in": "r²SCAN", "starting_structure": "a calculated one from the Alexandria database"}, "ground_state": {"method": "r²SCAN", "program": "dft", "energy_above_hull_meV_per_atom": 30, "magnetic_order": "none"}, "notes_on_the_results": {"notes": ["The parameters are for atoms at rest. Velocities are for the γ ray of 77.3 keV. The splitting has the sign of eQVzz, for the ground level's tabulated quadrupole moment Q of +547 mb (Stone, IAEA, INDC(NDS)-0833, 2021). A site's number counts its element's sites in the structure's order.", "At Au1 the isomer shift comes out as +1.88 mm/s.", "At Au2 the isomer shift comes out as +2.88 mm/s.", "By Löwdin's projections in the DFT code, Au1's d orbitals hold 9.69 electrons, and dxy + dx²−y² − (dxz + dyz)/2 − dz² is −0.06, with z along the axis of Vzz; Au2's d orbitals hold 9.67 electrons, and dxy + dx²−y² − (dxz + dyz)/2 − dz² is +0.05, with z along the axis of Vzz. These counts move charge from anions to cations, so they compare only between sites with like neighbours, and to about 0.03 electron. A positive imbalance makes Vzz more positive, but uneven p orbitals, which aren't counted, often outweigh it.", "The isomer shift is against a source in Pt, from the density at the nucleus by a straight line that is fitted to the measured shifts of 12 sites. It misses those by nearly a fifth of their range, so the shift isn't given as a value."]}, "run_times": {"this_property": ["r²SCAN single point with electric field gradients (8 atoms, 2,400 k-points): 4.9 min on 4 vCPUs (Intel Xeon).", "r²SCAN single point with electric field gradients on a coarser k-mesh as a check (8 atoms, 1,215 k-points): 94 s on 4 vCPUs (Intel Xeon).", "r²SCAN single point (8 atoms, 540 k-points): 31 s on 4 vCPUs (AMD EPYC).", "Together these used 28 vCPU-minutes."]}}